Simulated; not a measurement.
{"material": "amorphous Hf₀.₈Al₀.₂O₁.₉ on Si", "family": "amorphous oxides melted in DFT on cubic channels", "design": {"channel": "Si", "host": "Hf", "guest": "Al", "share": 0.2, "nitrogen": 0}, "what": "one periodic stack of amorphous Hf₀.₈Al₀.₂O₁.₉ and Si(001), with two interfaces", "formula": "Al8Hf32O92Si88", "method": "A stack is periodic, with two abrupt interfaces on Si(001), and has no native oxide, interlayer, hydrogen or fixed charge. The insulator has just enough extra anions to take the electrons of the faces' cut bonds. The insulator was first melted and quenched between the faces by the learned potential PET-MAD. It was melted again by Langevin dynamics in r²SCAN (420 eV, Γ point, steps of 3 fs, every mass set to 25 u), for 3.6 ps at 4500 K, and cooled over 8.1 ps. The channel was held as the potential had left it, and its outer three planes were freed below 1100 K. Then r²SCAN relaxed it for up to about eight steps at one k-point, with the channel's inner planes held, and lined up the two sides by the potentials at their atoms. The insulator's edges are medians over 6 cells of the glass alone, which PET-MAD quenched and r²SCAN relaxed. They are from PBE0 with 1/ε∞ of exact exchange, in one snapshot of PET-MAD's zero-point and 300 K vibrations. The channel's edges are HSE06's at r²SCAN's lattice, with the valence edge raised as spin–orbit coupling raises r²SCAN's. The code is our DFT code, but for the channel's lattice and spin–orbit shift and the glass's ε∞, which are VASP's.", "check_against_measurements": {"summary": "This method failed its check, on eight pairs whose measured values were already known, all by internal photoemission in one group. The insulator's conduction edge over the channel's valence edge was 0.46 eV off about its mean miss (root mean square), where 0.35 was asked. The same stacks gave about 0.6 without the DFT melt, and one value for every pair would give 0.22. The edge lay 0.4 eV too low on silicon, on average, with ZrO₂'s 0.9 eV too low, and 0.4 eV too high on Ge and GaAs. Barriers for holes weren't scored. The channel's gap, which the barrier for electrons subtracts, is unchecked, as are the density, the permittivity and the bonds.", "properties": {}}, "caveats": ["The channel's faces keep much of the shape that the potential gave them. In trials, about three quarters of silicon's bonds to the insulator outlasted the DFT melt, and a third of Ge's and GaAs's. A silica-rich glass may melt only in part, as half or more of a silica layer's bonds outlasted it too.", "A stack has a gap if r²SCAN gives it over 0.3 eV at its one k-point. The others are averaged in, and the mean is unsound if they are the majority.", "By our own rule, a cell is partly crystallised if its cations' strongest Bragg peak is over half a perfect crystal's. Glassy ones have 0.15 to 0.4 of it, and some lie between.", "The hybrid's gaps of these glasses can miss those of real films by about 2 eV either way. Silica's is 9.9 eV against a measured 8.9 (Afanas'ev and Stesmans, 2000)."], "against_photoemission": "This very pair wasn't compared. In the check's HfO₂ on Si, the insulator's conduction edge over the channel's valence edge is 0.22 eV below the median of 3 series of measurements (whose values span 0.1 eV), and the barrier for holes is 0.84 eV above the median of 6 series of measurements (whose values span 0.6 eV). In the check's Hf₀.₉Si₀.₁O₂ on Si, without the DFT melt, the insulator's conduction edge over the channel's valence edge is 0.25 eV below one group's measured value, and the barrier for holes is 0.63 eV above one group's measured value. This design may miss by another amount.", "this_stack": {"electron_barrier_ev": 1.578, "hole_barrier_ev": 3.695, "r2scan_gap_at_one_k_point_ev": 1.115}, "mean_of_all_stacks": {"electron_barrier_ev": 1.958, "hole_barrier_ev": 3.315, "percent_with_a_gap": 50.0}, "partly_crystallised": false, "strongest_bragg_peak_of_the_cations": 0.277, "mean_atom_of_the_channel_faces": {"bonds_to_insulator_anions": 2.0, "bonds_to_insulator_cations": 0.0, "bonds_along_the_face": 0.0, "share_with_under_four_bonds": 0.0}, "largest_force_left_ev_angstrom": 0.116, "without_the_dft_melt": {"electron_barrier_ev": 1.52, "hole_barrier_ev": 3.753}, "share_of_face_bonds_that_outlasted_the_dft_melt": 0.75, "share_of_insulator_bonds_that_outlasted_it": 0.14, "oxygen_oxygen_bonds": 0, "structure_from_learned_potential": {"lattice_angstrom": [[10.88, 0.0, 0.0], [0.0, 10.88, 0.0], [0.0, 0.0, 30.78]], "sites_fractional": [["Si", 0.0163, 0.0036, 0.4439], ["Si", 0.2226, 0.2105, 0.441], ["Si", 0.043, 0.5663, 0.4443], ["Si", 0.2573, 0.7556, 0.4292], ["Si", 0.4544, 0.9631, 0.4423], ["Si", 0.7761, 0.2574, 0.4491], ["Si", 0.516, 0.5193, 0.4429], ["Si", 0.7177, 0.7306, 0.4449], ["Si", 0.1246, 0.3833, 0.4049], ["Si", 0.3698, 0.1172, 0.3963], ["Si", 0.1208, 0.8795, 0.3929], ["Si", 0.3844, 0.6204, 0.3932], ["Si", 0.6358, 0.3745, 0.4031], ["Si", 0.8754, 0.1202, 0.4009], ["Si", 0.6154, 0.8723, 0.4002], ["Si", 0.8758, 0.6357, 0.4005], ["Si", 0.0003, 0.2529, 0.357], ["Si", 0.2486, 0.0003, 0.3505], ["Si", 0.9956, 0.7511, 0.3522], ["Si", 0.2491, 0.4943, 0.3544], ["Si", 0.5041, 0.2514, 0.3566], ["Si", 0.7467, 0.9992, 0.3561], ["Si", 0.5023, 0.7518, 0.3516], ["Si", 0.7539, 0.5011, 0.3558], ["Si", 0.125, 0.125, 0.3093], ["Si", 0.375, 0.375, 0.3093], ["Si", 0.125, 0.625, 0.3093], ["Si", 0.375, 0.875, 0.3093], ["Si", 0.625, 0.125, 0.3093], ["Si", 0.875, 0.375, 0.3093], ["Si", 0.625, 0.625, 0.3093], ["Si", 0.875, 0.875, 0.3093], ["Si", 0.0, 0.0, 0.2651], ["Si", 0.25, 0.25, 0.2651], ["Si", 0.0, 0.5, 0.2651], ["Si", 0.25, 0.75, 0.2651], ["Si", 0.5, 0.0, 0.2651], ["Si", 0.75, 0.25, 0.2651], ["Si", 0.5, 0.5, 0.2651], ["Si", 0.75, 0.75, 0.2651], ["Si", 0.125, 0.375, 0.2209], ["Si", 0.375, 0.125, 0.2209], ["Si", 0.125, 0.875, 0.2209], ["Si", 0.375, 0.625, 0.2209], ["Si", 0.625, 0.375, 0.2209], ["Si", 0.875, 0.125, 0.2209], ["Si", 0.625, 0.875, 0.2209], ["Si", 0.875, 0.625, 0.2209], ["Si", 0.0, 0.25, 0.1767], ["Si", 0.25, 0.0, 0.1767], ["Si", 0.0, 0.75, 0.1767], ["Si", 0.25, 0.5, 0.1767], ["Si", 0.5, 0.25, 0.1767], ["Si", 0.75, 0.0, 0.1767], ["Si", 0.5, 0.75, 0.1767], ["Si", 0.75, 0.5, 0.1767], ["Si", 0.125, 0.125, 0.1325], ["Si", 0.375, 0.375, 0.1325], ["Si", 0.125, 0.625, 0.1325], ["Si", 0.375, 0.875, 0.1325], ["Si", 0.625, 0.125, 0.1325], ["Si", 0.875, 0.375, 0.1325], ["Si", 0.625, 0.625, 0.1325], ["Si", 0.875, 0.875, 0.1325], ["Si", 0.0053, 0.9972, 0.088], ["Si", 0.2529, 0.2443, 0.0882], ["Si", 0.0048, 0.4964, 0.0877], ["Si", 0.2504, 0.7478, 0.0878], ["Si", 0.5056, 0.9966, 0.0874], ["Si", 0.7505, 0.2469, 0.0882], ["Si", 0.505, 0.4991, 0.0873], ["Si", 0.7503, 0.7452, 0.0856], ["Si", 0.1289, 0.3671, 0.0439], ["Si", 0.3837, 0.1236, 0.0436], ["Si", 0.1283, 0.8713, 0.0421], ["Si", 0.3757, 0.6219, 0.0438], ["Si", 0.6309, 0.372, 0.0425], ["Si", 0.8774, 0.1211, 0.0453], ["Si", 0.625, 0.8726, 0.0397], ["Si", 0.8783, 0.6137, 0.0419], ["Si", 0.9858, 0.2573, 0.0004], ["Si", 0.2785, 0.9794, 0.0011], ["Si", 0.9838, 0.7586, 0.9995], ["Si", 0.2785, 0.4687, 0.0015], ["Si", 0.4899, 0.2658, 0.998], ["Si", 0.7821, 0.9759, 0.9992], ["Si", 0.4747, 0.7644, 0.998], ["Si", 0.779, 0.4651, 0.9963], ["Hf", 0.896, 0.8896, 0.6874], ["Hf", 0.7894, 0.3873, 0.6131], ["Al", 0.0682, 0.8108, 0.909], ["O", 0.1688, 0.8364, 0.7846], ["O", 0.0807, 0.6476, 0.5875], ["O", 0.7979, 0.0186, 0.5474], ["O", 0.622, 0.6409, 0.7581], ["O", 0.6004, 0.1535, 0.7597], ["O", 0.8222, 0.6997, 0.8219], ["O", 0.5954, 0.6214, 0.8489], ["O", 0.0239, 0.146, 0.8741], ["O", 0.8698, 0.5094, 0.5706], ["O", 0.841, 0.5295, 0.7507], ["Al", 0.134, 0.1119, 0.9184], ["Hf", 0.495, 0.5779, 0.6134], ["Al", 0.5097, 0.2397, 0.8045], ["Hf", 0.2261, 0.7288, 0.8361], ["O", 0.3859, 0.4542, 0.5814], ["O", 0.9014, 0.2791, 0.5722], ["O", 0.7997, 0.0458, 0.7317], ["Hf", 0.9745, 0.0947, 0.7645], ["O", 0.8047, 0.2031, 0.901], ["Hf", 0.4875, 0.0227, 0.6959], ["O", 0.2205, 0.2672, 0.899], ["Hf", 0.1671, 0.4409, 0.9024], ["O", 0.6678, 0.3971, 0.7113], ["O", 0.1559, 0.4009, 0.7419], ["O", 0.8659, 0.7584, 0.7314], ["Hf", 0.2553, 0.3961, 0.6874], ["O", 0.9191, 0.2727, 0.7384], ["O", 0.2335, 0.7881, 0.9011], ["O", 0.8459, 0.7981, 0.5715], ["O", 0.9922, 0.4243, 0.9024], ["O", 0.6864, 0.1858, 0.4831], ["Hf", 0.985, 0.4275, 0.7717], ["Hf", 0.9715, 0.7554, 0.7907], ["Hf", 0.5071, 0.2449, 0.619], ["O", 0.1162, 0.1127, 0.4557], ["O", 0.6189, 0.6216, 0.4589], ["O", 0.3091, 0.0412, 0.7149], ["O", 0.7492, 0.7634, 0.9058], ["Hf", 0.2702, 0.4797, 0.7898], ["O", 0.219, 0.5168, 0.9568], ["O", 0.15, 0.0995, 0.7852], ["O", 0.236, 0.546, 0.8549], ["O", 0.6109, 0.4149, 0.6087], ["Hf", 0.172, 0.0653, 0.6621], ["O", 0.0138, 0.7723, 0.6552], ["O", 0.1887, 0.2458, 0.6619], ["O", 0.3754, 0.8546, 0.8349], ["O", 0.9215, 0.9355, 0.7919], ["Al", 0.3586, 0.0966, 0.5213], ["Hf", 0.3351, 0.3789, 0.5277], ["O", 0.364, 0.7212, 0.6053], ["O", 0.7731, 0.7509, 0.6561], ["O", 0.9802, 0.5555, 0.4913], ["O", 0.8409, 0.525, 0.6539], ["O", 0.7698, 0.0269, 0.9494], ["O", 0.025, 0.963, 0.92], ["O", 0.8756, 0.8612, 0.9953], ["O", 0.4635, 0.8926, 0.7503], ["O", 0.5483, 0.2103, 0.9533], ["Hf", 0.7448, 0.6165, 0.7039], ["O", 0.3837, 0.1177, 0.8044], ["O", 0.9764, 0.9347, 0.4882], ["O", 0.721, 0.5117, 0.9502], ["O", 0.3942, 0.0868, 0.6365], ["O", 0.35, 0.8559, 0.455], ["O", 0.525, 0.9691, 0.9077], ["Hf", 0.5112, 0.7585, 0.7934], ["Hf", 0.6313, 0.0959, 0.5343], ["O", 0.3863, 0.3704, 0.9864], ["O", 0.5921, 0.1642, 0.6732], ["O", 0.2513, 0.0351, 0.9522], ["Hf", 0.8738, 0.1152, 0.6032], ["O", 0.2242, 0.5591, 0.6635], ["O", 0.4825, 0.0317, 0.4903], ["O", 0.2976, 0.2174, 0.4889], ["O", 0.3855, 0.4496, 0.7367], ["O", 0.3555, 0.3347, 0.8172], ["O", 0.0923, 0.3405, 0.8214], ["O", 0.1553, 0.3886, 0.5294], ["O", 0.3572, 0.6461, 0.7922], ["O", 0.5591, 0.9492, 0.5703], ["O", 0.4331, 0.3652, 0.6636], ["O", 0.5122, 0.7016, 0.9518], ["O", 0.6463, 0.8745, 0.8145], ["Hf", 0.7416, 0.2262, 0.713], ["O", 0.0863, 0.5934, 0.7866], ["Hf", 0.9105, 0.6614, 0.6086], ["O", 0.4437, 0.21, 0.553], ["O", 0.0275, 0.717, 0.9519], ["Hf", 0.681, 0.8512, 0.608], ["Al", 0.7599, 0.8228, 0.8535], ["O", 0.2438, 0.0478, 0.8726], ["Hf", 0.3515, 0.9311, 0.9031], ["O", 0.7893, 0.9826, 0.8659], ["Al", 0.5181, 0.4505, 0.7046], ["Hf", 0.3896, 0.9138, 0.6023], ["Hf", 0.1865, 0.7112, 0.6325], ["Hf", 0.9736, 0.4047, 0.5268], ["O", 0.8572, 0.4281, 0.823], ["O", 0.0443, 0.7625, 0.8546], ["O", 0.3754, 0.8718, 0.9807], ["O", 0.6687, 0.1915, 0.5878], ["Hf", 0.6363, 0.1116, 0.9091], ["O", 0.6152, 0.6879, 0.5892], ["O", 0.2988, 0.9865, 0.554], ["O", 0.2379, 0.8951, 0.6417], ["O", 0.433, 0.4648, 0.483], ["O", 0.883, 0.3253, 0.4773], ["O", 0.8811, 0.3589, 0.9859], ["Hf", 0.9203, 0.2981, 0.8643], ["Al", 0.8584, 0.8815, 0.5211], ["Hf", 0.7183, 0.0516, 0.8029], ["O", 0.0456, 0.1871, 0.96], ["O", 0.8557, 0.1699, 0.8099], ["Hf", 0.638, 0.6339, 0.9135], ["O", 0.1616, 0.659, 0.4537], ["O", 0.0386, 0.0637, 0.6171], ["Hf", 0.2978, 0.9734, 0.7772], ["O", 0.5356, 0.893, 0.6535], ["O", 0.7559, 0.8066, 0.4876], ["O", 0.7952, 0.9788, 0.6403], ["O", 0.6032, 0.1529, 0.8446], ["O", 0.8271, 0.2393, 0.653], ["Al", 0.8961, 0.0539, 0.9033], ["O", 0.0381, 0.0092, 0.7055], ["Hf", 0.7046, 0.5231, 0.8041], ["O", 0.5978, 0.3814, 0.8012], ["O", 0.5588, 0.5873, 0.6757], ["Hf", 0.2273, 0.2032, 0.8347]]}, "structure_after_r2scan_melt": {"lattice_angstrom": [[10.88, 0.0, 0.0], [0.0, 10.88, 0.0], [0.0, 0.0, 30.78]], "sites_fractional": [["Si", 0.0354, 0.0051, 0.4457], ["Si", 0.2294, 0.2266, 0.4458], ["Si", 0.0299, 0.5562, 0.4473], ["Si", 0.2506, 0.7442, 0.4305], ["Si", 0.4397, 0.9519, 0.4452], ["Si", 0.7618, 0.2337, 0.4525], ["Si", 0.517, 0.5106, 0.4417], ["Si", 0.7237, 0.7188, 0.4413], ["Si", 0.1193, 0.3813, 0.4056], ["Si", 0.3718, 0.1197, 0.4004], ["Si", 0.1255, 0.877, 0.3932], ["Si", 0.3819, 0.613, 0.3945], ["Si", 0.6316, 0.362, 0.4039], ["Si", 0.8785, 0.1093, 0.404], ["Si", 0.6118, 0.8734, 0.4041], ["Si", 0.8749, 0.6277, 0.3972], ["Si", 0.996, 0.2512, 0.358], ["Si", 0.2513, 0.0046, 0.3525], ["Si", 0.9976, 0.7518, 0.3517], ["Si", 0.2446, 0.4903, 0.3538], ["Si", 0.5041, 0.2482, 0.3563], ["Si", 0.7441, 0.9952, 0.3574], ["Si", 0.4996, 0.7527, 0.3538], ["Si", 0.7489, 0.4937, 0.3559], ["Si", 0.125, 0.125, 0.3093], ["Si", 0.375, 0.375, 0.3093], ["Si", 0.125, 0.625, 0.3093], ["Si", 0.375, 0.875, 0.3093], ["Si", 0.625, 0.125, 0.3093], ["Si", 0.875, 0.375, 0.3093], ["Si", 0.625, 0.625, 0.3093], ["Si", 0.875, 0.875, 0.3093], ["Si", 0.0, 0.0, 0.2651], ["Si", 0.25, 0.25, 0.2651], ["Si", 0.0, 0.5, 0.2651], ["Si", 0.25, 0.75, 0.2651], ["Si", 0.5, 0.0, 0.2651], ["Si", 0.75, 0.25, 0.2651], ["Si", 0.5, 0.5, 0.2651], ["Si", 0.75, 0.75, 0.2651], ["Si", 0.125, 0.375, 0.2209], ["Si", 0.375, 0.125, 0.2209], ["Si", 0.125, 0.875, 0.2209], ["Si", 0.375, 0.625, 0.2209], ["Si", 0.625, 0.375, 0.2209], ["Si", 0.875, 0.125, 0.2209], ["Si", 0.625, 0.875, 0.2209], ["Si", 0.875, 0.625, 0.2209], ["Si", 0.0, 0.25, 0.1767], ["Si", 0.25, 0.0, 0.1767], ["Si", 0.0, 0.75, 0.1767], ["Si", 0.25, 0.5, 0.1767], ["Si", 0.5, 0.25, 0.1767], ["Si", 0.75, 0.0, 0.1767], ["Si", 0.5, 0.75, 0.1767], ["Si", 0.75, 0.5, 0.1767], ["Si", 0.125, 0.125, 0.1325], ["Si", 0.375, 0.375, 0.1325], ["Si", 0.125, 0.625, 0.1325], ["Si", 0.375, 0.875, 0.1325], ["Si", 0.625, 0.125, 0.1325], ["Si", 0.875, 0.375, 0.1325], ["Si", 0.625, 0.625, 0.1325], ["Si", 0.875, 0.875, 0.1325], ["Si", 0.0023, 0.0, 0.0878], ["Si", 0.2525, 0.2471, 0.088], ["Si", 0.9957, 0.5079, 0.0878], ["Si", 0.2483, 0.747, 0.0903], ["Si", 0.5066, 0.9971, 0.0849], ["Si", 0.7523, 0.2496, 0.0864], ["Si", 0.5076, 0.4953, 0.0893], ["Si", 0.7527, 0.7491, 0.0832], ["Si", 0.1287, 0.3845, 0.0474], ["Si", 0.3807, 0.123, 0.0429], ["Si", 0.1305, 0.8787, 0.0444], ["Si", 0.3761, 0.6226, 0.0483], ["Si", 0.6349, 0.3812, 0.0424], ["Si", 0.88, 0.1254, 0.0395], ["Si", 0.6291, 0.8755, 0.0351], ["Si", 0.8826, 0.6262, 0.0352], ["Si", 0.9963, 0.2787, 0.0018], ["Si", 0.2764, 0.9753, 0.9993], ["Si", 0.9941, 0.7839, 0.9951], ["Si", 0.2778, 0.4769, 0.004], ["Si", 0.4887, 0.2695, 0.0012], ["Si", 0.7786, 0.9893, 0.9901], ["Si", 0.4699, 0.7583, 0.0004], ["Si", 0.7813, 0.4712, 0.9926], ["Hf", 0.2326, 0.8075, 0.707], ["Hf", 0.557, 0.11, 0.533], ["Al", 0.9679, 0.7143, 0.8453], ["O", 0.4094, 0.7533, 0.7236], ["O", 0.9627, 0.5393, 0.4966], ["O", 0.8347, 0.2683, 0.59], ["O", 0.0734, 0.0912, 0.7945], ["O", 0.3817, 0.8901, 0.7979], ["O", 0.7278, 0.5016, 0.9411], ["O", 0.4918, 0.6693, 0.9562], ["O", 0.7181, 0.8526, 0.7412], ["O", 0.3411, 0.0395, 0.5902], ["O", 0.6167, 0.2239, 0.8703], ["Al", 0.8171, 0.9058, 0.6975], ["Hf", 0.2622, 0.3696, 0.7644], ["Al", 0.8031, 0.1823, 0.6404], ["Hf", 0.5291, 0.8811, 0.7571], ["O", 0.8461, 0.7831, 0.6585], ["O", 0.675, 0.1677, 0.4899], ["O", 0.8804, 0.2371, 0.6879], ["Hf", 0.1839, 0.9271, 0.7986], ["O", 0.532, 0.0042, 0.8918], ["Hf", 0.5213, 0.5375, 0.824], ["O", 0.2736, 0.5044, 0.8598], ["Hf", 0.143, 0.8918, 0.904], ["O", 0.6288, 0.5092, 0.7106], ["O", 0.5724, 0.6703, 0.7781], ["O", 0.5814, 0.4663, 0.6], ["Hf", 0.3444, 0.5944, 0.908], ["O", 0.1029, 0.3004, 0.8656], ["O", 0.8353, 0.8118, 0.8531], ["O", 0.6871, 0.7007, 0.5753], ["O", 0.8011, 0.0759, 0.8401], ["O", 0.8852, 0.8426, 0.5631], ["Hf", 0.7666, 0.3978, 0.7012], ["Hf", 0.6304, 0.6475, 0.912], ["Hf", 0.4855, 0.3208, 0.6262], ["O", 0.1273, 0.1225, 0.4565], ["O", 0.6222, 0.6129, 0.455], ["O", 0.144, 0.2815, 0.7233], ["O", 0.6372, 0.3886, 0.8157], ["Hf", 0.9649, 0.1729, 0.8407], ["O", 0.2435, 0.5413, 0.9576], ["O", 0.1155, 0.4566, 0.7937], ["O", 0.0778, 0.8345, 0.8456], ["O", 0.17, 0.7461, 0.7702], ["Hf", 0.1837, 0.1586, 0.5884], ["O", 0.0177, 0.9351, 0.4926], ["O", 0.3981, 0.3431, 0.6846], ["O", 0.616, 0.8693, 0.826], ["O", 0.414, 0.4801, 0.7746], ["Al", 0.0368, 0.8903, 0.5456], ["Hf", 0.5045, 0.6567, 0.6013], ["O", 0.6182, 0.0021, 0.5822], ["O", 0.3571, 0.5659, 0.5701], ["O", 0.5875, 0.8162, 0.6409], ["O", 0.4323, 0.5961, 0.655], ["O", 0.7577, 0.0344, 0.9401], ["O", 0.9187, 0.6746, 0.7898], ["O", 0.8832, 0.8807, 0.9864], ["O", 0.2404, 0.5015, 0.7185], ["O", 0.5504, 0.2173, 0.9576], ["Hf", 0.4599, 0.5734, 0.7174], ["O", 0.6791, 0.301, 0.6482], ["O", 0.7928, 0.7443, 0.4871], ["O", 0.518, 0.4841, 0.8904], ["O", 0.4064, 0.811, 0.5878], ["O", 0.3401, 0.8411, 0.4575], ["O", 0.2146, 0.017, 0.951], ["Hf", 0.7376, 0.7421, 0.8021], ["Hf", 0.8381, 0.6576, 0.5399], ["O", 0.3799, 0.3713, 0.9906], ["O", 0.497, 0.147, 0.6492], ["O", 0.4795, 0.6924, 0.8662], ["Hf", 0.9459, 0.617, 0.654], ["O", 0.9249, 0.5133, 0.7161], ["O", 0.464, 0.0123, 0.4939], ["O", 0.0676, 0.2344, 0.5488], ["O", 0.3518, 0.204, 0.9018], ["O", 0.3699, 0.2204, 0.7622], ["O", 0.0474, 0.0621, 0.8873], ["O", 0.6519, 0.2687, 0.7369], ["O", 0.2946, 0.7785, 0.9015], ["O", 0.8146, 0.489, 0.6444], ["O", 0.2867, 0.2679, 0.4928], ["O", 0.9378, 0.9889, 0.72], ["O", 0.976, 0.6284, 0.589], ["Hf", 0.2105, 0.365, 0.6655], ["O", 0.2065, 0.9619, 0.7348], ["Hf", 0.7402, 0.8681, 0.6064], ["O", 0.8035, 0.4734, 0.5536], ["O", 0.0599, 0.7823, 0.9466], ["Hf", 0.4637, 0.9597, 0.6348], ["Al", 0.5038, 0.1638, 0.9062], ["O", 0.2653, 0.9808, 0.8593], ["Hf", 0.4251, 0.8779, 0.8617], ["O", 0.8488, 0.3129, 0.8592], ["Al", 0.7379, 0.4083, 0.6007], ["Hf", 0.9484, 0.3654, 0.5329], ["Hf", 0.171, 0.5963, 0.5787], ["Hf", 0.3476, 0.3973, 0.5327], ["O", 0.0739, 0.7004, 0.6958], ["O", 0.4804, 0.9836, 0.7038], ["O", 0.3733, 0.8649, 0.9839], ["O", 0.1603, 0.4622, 0.5379], ["Hf", 0.7175, 0.9544, 0.8834], ["O", 0.7019, 0.5941, 0.8507], ["O", 0.1265, 0.207, 0.6448], ["O", 0.2691, 0.8724, 0.6484], ["O", 0.4491, 0.4708, 0.4869], ["O", 0.8665, 0.3017, 0.4814], ["O", 0.8833, 0.366, 0.9828], ["Hf", 0.18, 0.1817, 0.9122], ["Al", 0.2572, 0.8888, 0.5893], ["Hf", 0.4967, 0.1707, 0.721], ["O", 0.088, 0.2454, 0.9617], ["O", 0.0136, 0.5761, 0.8686], ["Hf", 0.7011, 0.3872, 0.8799], ["O", 0.1467, 0.6567, 0.4564], ["O", 0.7798, 0.016, 0.6509], ["Hf", 0.9993, 0.1517, 0.7327], ["O", 0.1146, 0.9872, 0.5819], ["O", 0.124, 0.5099, 0.6368], ["O", 0.3005, 0.3261, 0.6035], ["O", 0.68, 0.8097, 0.9204], ["O", 0.1596, 0.7767, 0.5583], ["Al", 0.1137, 0.4619, 0.8527], ["O", 0.8794, 0.2189, 0.7775], ["Hf", 0.6941, 0.2046, 0.8003], ["O", 0.5822, 0.0735, 0.7739], ["O", 0.4834, 0.2656, 0.5572], ["Hf", 0.0588, 0.6007, 0.7531]]}, "structure_after_r2scan": {"lattice_angstrom": [[10.88, 0.0, 0.0], [0.0, 10.88, 0.0], [0.0, 0.0, 30.78]], "sites_fractional": [["Si", 0.031, 0.0088, 0.447], ["Si", 0.2327, 0.2251, 0.4501], ["Si", 0.0301, 0.5518, 0.4494], ["Si", 0.2416, 0.7427, 0.4301], ["Si", 0.4395, 0.9477, 0.4452], ["Si", 0.7363, 0.2292, 0.4534], ["Si", 0.5162, 0.5183, 0.4395], ["Si", 0.7266, 0.7197, 0.4406], ["Si", 0.1233, 0.3794, 0.4084], ["Si", 0.3676, 0.1172, 0.4018], ["Si", 0.1185, 0.8791, 0.3935], ["Si", 0.3755, 0.6158, 0.3931], ["Si", 0.6277, 0.3642, 0.403], ["Si", 0.8683, 0.1118, 0.4065], ["Si", 0.6122, 0.8701, 0.403], ["Si", 0.8786, 0.6243, 0.3984], ["Si", 0.9951, 0.2493, 0.3599], ["Si", 0.2491, 0.0019, 0.3522], ["Si", 0.9951, 0.7496, 0.3521], ["Si", 0.2431, 0.4899, 0.3544], ["Si", 0.4985, 0.2448, 0.3565], ["Si", 0.7452, 0.9954, 0.3571], ["Si", 0.4994, 0.7491, 0.3528], ["Si", 0.7505, 0.4932, 0.3555], ["Si", 0.125, 0.125, 0.3093], ["Si", 0.375, 0.375, 0.3093], ["Si", 0.125, 0.625, 0.3093], ["Si", 0.375, 0.875, 0.3093], ["Si", 0.625, 0.125, 0.3093], ["Si", 0.875, 0.375, 0.3093], ["Si", 0.625, 0.625, 0.3093], ["Si", 0.875, 0.875, 0.3093], ["Si", 0.0, 0.0, 0.2651], ["Si", 0.25, 0.25, 0.2651], ["Si", 0.0, 0.5, 0.2651], ["Si", 0.25, 0.75, 0.2651], ["Si", 0.5, 0.0, 0.2651], ["Si", 0.75, 0.25, 0.2651], ["Si", 0.5, 0.5, 0.2651], ["Si", 0.75, 0.75, 0.2651], ["Si", 0.125, 0.375, 0.2209], ["Si", 0.375, 0.125, 0.2209], ["Si", 0.125, 0.875, 0.2209], ["Si", 0.375, 0.625, 0.2209], ["Si", 0.625, 0.375, 0.2209], ["Si", 0.875, 0.125, 0.2209], ["Si", 0.625, 0.875, 0.2209], ["Si", 0.875, 0.625, 0.2209], ["Si", 0.0, 0.25, 0.1767], ["Si", 0.25, 0.0, 0.1767], ["Si", 0.0, 0.75, 0.1767], ["Si", 0.25, 0.5, 0.1767], ["Si", 0.5, 0.25, 0.1767], ["Si", 0.75, 0.0, 0.1767], ["Si", 0.5, 0.75, 0.1767], ["Si", 0.75, 0.5, 0.1767], ["Si", 0.125, 0.125, 0.1325], ["Si", 0.375, 0.375, 0.1325], ["Si", 0.125, 0.625, 0.1325], ["Si", 0.375, 0.875, 0.1325], ["Si", 0.625, 0.125, 0.1325], ["Si", 0.875, 0.375, 0.1325], ["Si", 0.625, 0.625, 0.1325], ["Si", 0.875, 0.875, 0.1325], ["Si", 0.9986, 0.0039, 0.0873], ["Si", 0.2527, 0.2478, 0.0868], ["Si", 0.9979, 0.5079, 0.0871], ["Si", 0.2473, 0.7509, 0.0893], ["Si", 0.5023, 0.0003, 0.0847], ["Si", 0.7513, 0.2489, 0.0869], ["Si", 0.5051, 0.5001, 0.0886], ["Si", 0.7497, 0.7508, 0.0836], ["Si", 0.1301, 0.3847, 0.0464], ["Si", 0.3817, 0.1299, 0.0379], ["Si", 0.1282, 0.8796, 0.0444], ["Si", 0.3775, 0.6277, 0.0477], ["Si", 0.6331, 0.3808, 0.0421], ["Si", 0.8768, 0.1292, 0.0401], ["Si", 0.6272, 0.8791, 0.0361], ["Si", 0.8815, 0.6311, 0.0358], ["Si", 0.9919, 0.2812, 0.0027], ["Si", 0.2712, 0.9779, 0.9985], ["Si", 0.9903, 0.7886, 0.9951], ["Si", 0.2793, 0.4855, 0.0034], ["Si", 0.4923, 0.2835, 0.9961], ["Si", 0.7738, 0.9921, 0.9909], ["Si", 0.471, 0.7639, 0.9993], ["Si", 0.7787, 0.4752, 0.9943], ["Hf", 0.2316, 0.8402, 0.7046], ["Hf", 0.5251, 0.1127, 0.536], ["Al", 0.9653, 0.7254, 0.8424], ["O", 0.4025, 0.7801, 0.7233], ["O", 0.9599, 0.5331, 0.4974], ["O", 0.8277, 0.2854, 0.591], ["O", 0.0675, 0.1022, 0.7974], ["O", 0.3746, 0.9046, 0.798], ["O", 0.7183, 0.5013, 0.9441], ["O", 0.4936, 0.6789, 0.9541], ["O", 0.7155, 0.8691, 0.7409], ["O", 0.3553, 0.0623, 0.58], ["O", 0.5916, 0.1974, 0.8663], ["Al", 0.8174, 0.9256, 0.6971], ["Hf", 0.2607, 0.3872, 0.762], ["Al", 0.8014, 0.202, 0.6423], ["Hf", 0.5251, 0.9038, 0.7576], ["O", 0.8465, 0.8012, 0.6586], ["O", 0.6432, 0.1694, 0.4897], ["O", 0.8819, 0.2564, 0.6896], ["Hf", 0.1808, 0.9448, 0.7991], ["O", 0.5161, 0.9894, 0.8993], ["Hf", 0.533, 0.5463, 0.8233], ["O", 0.2658, 0.5055, 0.8636], ["Hf", 0.136, 0.8925, 0.9042], ["O", 0.6351, 0.5339, 0.7121], ["O", 0.5687, 0.688, 0.7759], ["O", 0.5796, 0.486, 0.6033], ["Hf", 0.3433, 0.6016, 0.9085], ["O", 0.0889, 0.3075, 0.8665], ["O", 0.8355, 0.8284, 0.8498], ["O", 0.6867, 0.7207, 0.5773], ["O", 0.7917, 0.0776, 0.839], ["O", 0.8872, 0.8583, 0.5653], ["Hf", 0.7709, 0.4192, 0.7019], ["Hf", 0.6361, 0.6468, 0.9107], ["Hf", 0.4831, 0.3366, 0.626], ["O", 0.1276, 0.1204, 0.4593], ["O", 0.6218, 0.6172, 0.4544], ["O", 0.1392, 0.2929, 0.7225], ["O", 0.6313, 0.3883, 0.8236], ["Hf", 0.9488, 0.1796, 0.8445], ["O", 0.2402, 0.5534, 0.9582], ["O", 0.1176, 0.4728, 0.7936], ["O", 0.0771, 0.8423, 0.8438], ["O", 0.1663, 0.7697, 0.7673], ["Hf", 0.185, 0.1841, 0.5827], ["O", 0.0123, 0.9359, 0.4923], ["O", 0.3888, 0.3601, 0.6852], ["O", 0.6064, 0.8833, 0.8271], ["O", 0.4133, 0.4993, 0.7741], ["Al", 0.0362, 0.9015, 0.5463], ["Hf", 0.5051, 0.6754, 0.6035], ["O", 0.613, 0.0149, 0.5818], ["O", 0.363, 0.5838, 0.5711], ["O", 0.588, 0.8392, 0.6425], ["O", 0.4316, 0.6195, 0.6578], ["O", 0.7458, 0.0394, 0.9412], ["O", 0.9176, 0.6906, 0.787], ["O", 0.8796, 0.8868, 0.9874], ["O", 0.2221, 0.5203, 0.7181], ["O", 0.5597, 0.2498, 0.9477], ["Hf", 0.4686, 0.6018, 0.7203], ["O", 0.6777, 0.3185, 0.65], ["O", 0.793, 0.7517, 0.4866], ["O", 0.5198, 0.4877, 0.8902], ["O", 0.4096, 0.8297, 0.5874], ["O", 0.3376, 0.8372, 0.4555], ["O", 0.2061, 0.0157, 0.9511], ["Hf", 0.7391, 0.7587, 0.7991], ["Hf", 0.8364, 0.6706, 0.5413], ["O", 0.384, 0.385, 0.9862], ["O", 0.4937, 0.1642, 0.65], ["O", 0.4766, 0.6946, 0.8653], ["Hf", 0.9515, 0.638, 0.6523], ["O", 0.9305, 0.536, 0.7132], ["O", 0.4611, 0.9962, 0.4944], ["O", 0.0593, 0.2602, 0.5478], ["O", 0.3426, 0.2054, 0.9078], ["O", 0.3686, 0.2387, 0.7631], ["O", 0.0361, 0.0656, 0.8888], ["O", 0.6509, 0.2878, 0.7386], ["O", 0.2854, 0.7779, 0.8985], ["O", 0.8166, 0.5096, 0.6441], ["O", 0.2931, 0.2615, 0.4984], ["O", 0.9354, 0.0074, 0.7207], ["O", 0.979, 0.643, 0.5863], ["Hf", 0.2031, 0.3787, 0.6636], ["O", 0.1992, 0.9907, 0.7352], ["Hf", 0.739, 0.8876, 0.606], ["O", 0.7902, 0.4934, 0.5542], ["O", 0.052, 0.7828, 0.9464], ["Hf", 0.4648, 0.9783, 0.635], ["Al", 0.4881, 0.1489, 0.907], ["O", 0.2602, 0.9886, 0.8609], ["Hf", 0.418, 0.8771, 0.8608], ["O", 0.8222, 0.3019, 0.8709], ["Al", 0.7345, 0.4274, 0.6034], ["Hf", 0.9199, 0.3659, 0.5327], ["Hf", 0.1748, 0.6076, 0.5759], ["Hf", 0.3548, 0.4133, 0.5326], ["O", 0.0837, 0.7238, 0.6905], ["O", 0.4749, 0.0036, 0.7051], ["O", 0.3709, 0.8701, 0.9846], ["O", 0.18, 0.4796, 0.5337], ["Hf", 0.7116, 0.9554, 0.8827], ["O", 0.6973, 0.6221, 0.8457], ["O", 0.1254, 0.2259, 0.6398], ["O", 0.2797, 0.9163, 0.6462], ["O", 0.4471, 0.477, 0.4842], ["O", 0.8425, 0.2975, 0.4829], ["O", 0.8827, 0.3711, 0.9829], ["Hf", 0.1675, 0.1849, 0.912], ["Al", 0.2645, 0.9107, 0.5852], ["Hf", 0.4944, 0.1911, 0.7214], ["O", 0.0801, 0.244, 0.9622], ["O", 0.0125, 0.5905, 0.8654], ["Hf", 0.6624, 0.3508, 0.8925], ["O", 0.1418, 0.6553, 0.4581], ["O", 0.7775, 0.0372, 0.6512], ["Hf", 0.9958, 0.1677, 0.7367], ["O", 0.1239, 0.0092, 0.5764], ["O", 0.124, 0.5254, 0.6341], ["O", 0.3003, 0.3451, 0.6029], ["O", 0.703, 0.8037, 0.9195], ["O", 0.1631, 0.7933, 0.5602], ["Al", 0.1097, 0.4709, 0.8525], ["O", 0.8739, 0.2383, 0.7821], ["Hf", 0.6879, 0.2153, 0.8018], ["O", 0.5763, 0.0883, 0.7733], ["O", 0.4883, 0.2851, 0.5601], ["Hf", 0.068, 0.6176, 0.7497]]}, "definitions": "The barrier for holes is the channel's valence edge less the insulator's, and that for electrons is the insulator's conduction edge less the channel's. By our own rule, the glass's valence edge passes over one filled level for every 20 anions, which in oxides usually puts it 0.2 to 0.7 eV under the highest, and with nitrogen can put it further. Its conduction edge passes over up to as many empty levels that are spread over fewer than ten atoms.", "run_times": ["r²SCAN and HSE06 on the channel's crystal in our DFT code (8 atoms): 26 s on 16 vCPUs (Intel Xeon).", "melt, quench and vibrations of the glass with PET-MAD, 6 runs (116 atoms): 1,861 to 2,797 s each on 4 vCPUs (AMD EPYC).", "r²SCAN relaxation of the glass in our DFT code, 6 runs (116 atoms): 190 to 754 s each on 16 vCPUs (AMD EPYC, Intel Xeon).", "levels of the glass in our DFT code, once with HSE06 and twice with dielectric-dependent PBE0, 6 runs (116 atoms): 586 to 992 s each on 16 vCPUs (AMD EPYC, Intel Xeon).", "melt and quench of the insulator on the channel with PET-MAD, 4 runs (220 atoms): 647 to 1,060 s each on 16 vCPUs (AMD EPYC, Intel Xeon).", "r²SCAN dynamics of the stack in our DFT code, 156 runs (220 atoms): 534 to 2,796 s each on 16 vCPUs (AMD EPYC, Intel Xeon).", "r²SCAN relaxation of the stack in our DFT code, 8 runs (220 atoms): 134 to 269 s each on 16 vCPUs (AMD EPYC)."]}